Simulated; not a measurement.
{"formula": "IrSn4", "space_group": "P3_121", "property": "lattice thermal conductivity", "of": {"temperature_K": 600}, "method": {"name": "the phonons' Boltzmann equation with three-phonon, four-phonon and isotope scattering but none by electrons, and wave-like tunnelling between branches, on forces from r²SCAN", "program": "The DFT code, phono3py 4.13 and FourPhonon 1.3, with our own scripts for the force constants", "known_error": "In our test on six metals, against the lattice's part in published calculations that have the electrons' scattering, three came within 15% and three were about 2 to 4 times too high, and four carbides and nitrides that we checked for their high values were 4 to 9 times too high."}, "notes": ["The conductivity is a mean over directions, for the perfect lattice as it is at 0 K, whether or not that survives to this temperature.", "The force constants were fitted to the forces in 92 randomly displaced supercells, without the long-range forces of Born charges, which need a gap.", "In r²SCAN the crystal has no gap, or one of under 0.1 eV. Heat that electrons carry, which is most of a good metal's, is left out, and so is their scattering of phonons. In our test, InAs, InSb and black phosphorus, whose calculated gaps are under 0.1 eV, came within 13% of their measured conductivities. Cu, TiC and θ-TaN came within 15% of the lattice's part in published calculations that have that scattering, but W was 4 times as high. Al was about 2 to 3.5 times as high as published even without it. TiN, HfN, TaC and NbC, which were checked for their high values, were 4 to 9 times as high as published lattice parts.", "The strongest bonds set the cubic forces' share, which says little of a loosely held atom.", "The carriers' medians are weighted by the heat that each mode carries, and that of the free path needn't be the product of the other two. These medians follow whichever modes still carry the heat, so more scattering can raise them.", "Branches are counted from the lowest at each wavevector.", "The phonons' mesh has 567 wavevectors, and a listed mode's share of the heat is that of all its equivalent wavevectors together. The modes nearest Γ also stand for the longer waves that the mesh misses, so their shares, and those of the lowest frequencies, depend on the mesh.", "Tunnelling between branches is in the conductivity, and is left out of the shares of the heat and of the medians.", "The grains' walls are taken to scatter every phonon. The values by axis within one grain have the bulk crystal's tunnelling.", "An element's sites are numbered in the order in which the structure lists them.", "The heat capacity and the diffusivity too are the vibrations' alone.", "The supercells' electrons are smeared by 0.2 eV, which weakens any anomaly that comes from the Fermi surface.", "Wavevectors q are in the reciprocal axes of the conventional cell.", "The values leave out spin–orbit coupling.", "The remaining notes are on the crystal's structure and ground state.", "r²SCAN puts grey tin, the reference for Sn, about 0.1 eV per atom too far below white tin, the metal (against the real difference in Mehl et al., arXiv:2010.07168). So a metal's formation energy can be about 0.1 eV too high for each Sn atom, as our fit to measured intermetallics also finds, with a wide scatter. That changes its energy above the hull only where elemental Sn is a competing phase."], "caution": "Some of these results are doubtful; see the notes after them.", "structure": {"cell": {"a": 6.849, "c": 8.617}, "sites": [["Ir", "3a", 0.3117, 0, "1/3"], ["Sn", "3b", 0.0842, 0, "5/6"], ["Sn", "3b", 0.6289, 0, "5/6"], ["Sn", "6c", 0.2341, 0.4952, 0.9344]], "relaxed_in": "r²SCAN", "starting_structure": "a calculated one from the Materials Cloud three-dimensional crystals database, as copied in the data set Massive Atomic Diversity"}, "values": {"conductivity_W_per_m_K": 1.6, "conductivity_by_axis_W_per_m_K": {"a": 1.5, "b": 1.5, "c": 1.7}, "isotopically_pure_conductivity_W_per_m_K": 1.6, "conductivity_in_100_nm_grains_W_per_m_K": 1.1, "conductivity_by_axis_within_one_100_nm_grain_W_per_m_K": {"a": 1.1, "b": 1.1, "c": 1.3}, "frequency_below_which_heat_is_carried_in_100_nm_grains_cm-1": {"50%": 38, "90%": 93}, "percent_of_heat_by_the_lowest_three_branches_in_100_nm_grains": 80, "lattice_thermal_diffusivity_mm2_per_s": 0.88, "isochoric_heat_capacity_MJ_per_m3_K": 1.76, "heat_carriers": {"median_free_path_nm": 36, "median_speed_km_per_s": 2.1, "median_lifetime_ps": 13, "percent_of_heat_capacity_that_carries_half_the_heat": 0.43}, "frequency_below_which_heat_is_carried_cm-1": {"50%": 32, "90%": 71}, "percent_of_heat_by_frequency_cm-1": {"0 to 20": 20, "20 to 40": 44, "40 to 60": 23, "60 to 80": 4, "80 to 100": 3, "100 to 120": 3, "over 120": 3}, "percent_of_heat_by_branch": {"1": 30, "2": 25, "3": 31, "4": 2, "5": 1, "6": 0, "7 to 45": 10}, "modes_that_carry_the_most_heat": [{"branch": 3, "at": "q = (1/9, 0, 0)", "equivalent_wavevectors": 6, "frequency_cm-1": 24, "speed_km_per_s": 3.9, "lifetime_ps": 32, "percent_of_heat": 8.4}, {"branch": 3, "at": "q = (0, 0, 1/7)", "equivalent_wavevectors": 2, "frequency_cm-1": 23, "speed_km_per_s": 4.1, "lifetime_ps": 50, "percent_of_heat": 4.7}, {"branch": 1, "at": "q = (1/9, 0, 0)", "equivalent_wavevectors": 6, "frequency_cm-1": 13, "speed_km_per_s": 2.1, "lifetime_ps": 56, "percent_of_heat": 4.5}, {"branch": 2, "at": "q = (1/9, 0, 1/7)", "equivalent_wavevectors": 6, "frequency_cm-1": 19, "speed_km_per_s": 2.2, "lifetime_ps": 59, "percent_of_heat": 4.2}, {"branch": 1, "at": "q = (0, 1/9, 1/7)", "equivalent_wavevectors": 6, "frequency_cm-1": 19, "speed_km_per_s": 2.2, "lifetime_ps": 53, "percent_of_heat": 4.0}, {"branch": 3, "at": "q = (0, 1/9, 1/7)", "equivalent_wavevectors": 6, "frequency_cm-1": 33, "speed_km_per_s": 3.8, "lifetime_ps": 17, "percent_of_heat": 3.6}, {"branch": 2, "at": "q = (1/9, 0, 0)", "equivalent_wavevectors": 6, "frequency_cm-1": 15, "speed_km_per_s": 2.4, "lifetime_ps": 30, "percent_of_heat": 2.9}, {"branch": 3, "at": "q = (1/9, 0, 1/7)", "equivalent_wavevectors": 6, "frequency_cm-1": 35, "speed_km_per_s": 4.0, "lifetime_ps": 11, "percent_of_heat": 2.6}], "heat_capacity_weighted_anharmonic_linewidth_percent_of_frequency": 3.2, "cubic_forces_at_classical_thermal_displacements_percent_of_harmonic": 26, "four_phonon_percent_of_heat_carrying_phonons_scattering": 8, "tunnelling_percent_of_conductivity": 15}, "ground_state": {"method": "r²SCAN", "program": "dft", "energy_above_hull_meV_per_atom": 13, "magnetic_order": "none"}, "notes_on_the_results": {"notes": ["Its phonons live so long that scattering by electrons, which is left out, may well dominate. So the conductivity may be several times too high, and fall too fast with temperature.", "The conductivity would be 8% higher without four-phonon scattering, and unchanged in the relaxation-time approximation.", "Our own correction for the longest sound waves, which phono3py's mesh samples poorly, gives 14% of the conductivity.", "Tunnelling isn't calculated again for the mean values without four-phonon scattering, with one isotope of each element and in grains, but is held at 0.24 W/(m K).", "By the fitted force constants, the lowest optical mode at Γ is 64 cm⁻¹, moving the atoms mostly perpendicular to c, with 92% of its kinetic energy on Sn (55% on Sn3 and 24% on Sn2); and the lowest mode of the waves that double the cell, at A, is 38 cm⁻¹, moving the atoms mostly perpendicular to c, with 78% of its kinetic energy on Sn (44% on Sn3 and 19% on Sn1) and 22% on Ir. Under 40 cm⁻¹ the fit can be off by tens of cm⁻¹, and can hide a weak instability.", "A separate calculation of its harmonic spectrum, by frozen waves, found no imaginary mode at its own wavevectors."]}, "run_times": {"this_property": ["Drawing of randomly displaced supercells: 1 s on 4 vCPUs (AMD EPYC).", "r²SCAN single point, 96 runs: from 16 s (45 atoms, 12 k-points) to 2.1 min (75 atoms, 40 k-points) on 16 vCPUs (AMD EPYC), summing to 82 min.", "phono3py and FourPhonon, phonon Boltzmann transport with three-phonon scattering and randomly sampled four-phonon processes, after a fit of force constants to given forces (15 atoms, 567 three-phonon q-points): 4.4 min on 16 vCPUs (AMD EPYC).", "Together these used 23 vCPU-hours."]}}